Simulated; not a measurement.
{"formula": "LiCr2TiSe6", "space_group": "P-3m1", "property": "pair of antisites", "of": {"defect": "Cr and Ti on each other's sites", "charge": 0}, "method": {"name": "r²SCAN+rVV10 supercell, relaxed in a fixed cell", "program": "dft", "known_error": "It wasn't checked against measurement; in our tests larger cells changed it by up to 0.52 eV, and may change it by more where the two atoms aren't neighbours or leave their sites."}, "notes": ["Two nearby atoms of unlike elements, from among Cr, Li and Ti, were exchanged in an antiferromagnetic supercell of 140 atoms that repeats every 9.5 Å, and all atoms were relaxed in the fixed cell.", "The remaining notes are on the crystal's structure and ground state.", "Without a U, r²SCAN+rVV10 can turn an insulating sulfide or selenide with moments into a metal, as r²SCAN did GaV₄S₈ in our tests, though most such metals had no gap in HSE06 either.", "r²SCAN+rVV10 can give a metal moments that are too large, or that the real one lacks, and can choose the wrong order."], "caution": "The crystal's structure or ground state is in some doubt; see the notes after the results.", "values": {"energy_to_exchange_two_nearby_atoms_eV": 0.02}, "structure": {"cell": {"a": 3.583, "c": 17.958}, "sites": [["Li", "1a", 0, 0, 0], ["Cr", "2c", 0, 0, 0.1786], ["Ti", "1b", 0, 0, 0.5], ["Se", "2d", "1/3", "2/3", 0.0958], ["Se", "2d", "1/3", "2/3", 0.4165], ["Se", "2d", "1/3", "2/3", 0.7448]], "relaxed_in": "r²SCAN+rVV10", "starting_structure": "a calculated one, made by putting other elements into a structure from the Materials Project or the Crystallography Open Database and relaxing it with the learned potential PET-OMat"}, "ground_state": {"method": "r²SCAN+rVV10", "program": "dft", "energy_above_hull_meV_per_atom": 22, "magnetic_order": "antiferromagnetic", "kind_of_order_is_decided_in_this_method": false}, "notes_on_the_results": {"notes": ["The cheapest pair is Cr–Ti (5.77 Å), whose exchange takes 0.02 eV.", "The mean distance to the atoms that were nearest to each site goes from 2.52 to 2.55 Å with Ti on Cr's site (6 Se) and from 2.56 to 2.54 Å with Cr on Ti's site (6 Se).", "The exchanged atoms' moments: Cr +2.8 μB, against −2.8 on its own site. Each is counted in a sphere whose size follows the atom's shortest bond, so part of a change can come from that. It has a net moment of 5.04 μB.", "A learned potential (PET-OMat) gave DFT its first guess, and found no other low minimum by pushing the atoms around this pair, leaving aside any in which it goes back. A further pair was relaxed only with that potential, which puts Cr–Li (3.21 Å) higher, though it can misrank them.", "The remaining notes are on the crystal's structure and ground state.", "The crystal's relaxation moved far from the starting structure.", "The magnetic order is undecided, since the lowest states are too close to rank with confidence."]}, "run_times": {"this_property": ["Choice of a supercell: 2 s on 16 vCPUs (AMD EPYC).", "The learned potential PET-OMat, relaxations of a supercell with an antisite pair (140 atoms, 2 defect positions): 38 s on 16 vCPUs (Intel Xeon).", "r²SCAN+rVV10 relaxation in a fixed cell, 3 runs (140 atoms, 9 k-points, spin-polarised): from 4.0 min (5 steps) to 13 min (4 steps) on 16 vCPUs, summing to 24 min.", "r²SCAN+rVV10 single point, 6 runs (spin-polarised): from 27 s (20 atoms, 63 k-points) to 13 min (140 atoms, 75 k-points) on 16 vCPUs, summing to 26 min.", "Together these used 14 vCPU-hours.", "Its runs, timed or not, include those on the perfect crystal."]}}